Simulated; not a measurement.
{"step": "(CH3)2NNH2* → CH3N(CH2)NH2* + H*", "covered_by": "(CH3)3CN*, 5 in the cell, or 2.9 a nm²", "face": "Mo(110)", "about": "Part of a network of reactions for the thermal atomic layer deposition of Mo on itself. The slab was cut from the crystal at rev-vdW-DF2's lattice (a = 3.149 Å), and is 6.7 Å thick, with its lowest 50% of atoms held. In rev-vdW-DF2's tests of this slab with Cl, CO and an adatom, a finer k-mesh than the energies' moved an energy of adsorption by up to 0.03 eV (1.5%), a wider cell (where the site was the same) by 0.02 eV (0.8%), and more held layers by 0.02 eV (0.9%), where the percentages are of those energies' mean size. ", "method": "Plane-wave PAW DFT in our DFT code. rev-vdW-DF2 made the structures and vibrations, from starts that learned potentials proposed, and r²SCAN+rVV10, optB88-vdW and RPBE are single points on those structures. optB88-vdW is close kin to rev-vdW-DF2, so their agreement shows little. RPBE has no dispersion, so it binds large fragments too weakly, to the slab and to each other. A star marks what is adsorbed. Energies are electronic, with no zero-point energy unless they say so. PET-MAD ran with D3 dispersion. The slab is Mo100, with its lowest 50 atoms held, in a cell of 1.75 nm² by 25 Å, with a dipole correction. Its k-mesh is 2×2 shifted for structures and 3×3 for energies, which are extrapolated from a Gaussian smearing of 0.2 eV. Each energy had a search for lower electronic states. rev-vdW-DF2's also tested for a magnet, and the other methods have spin only where it found one. In a bond or a structure the slab's atoms are marked (s) and the layer's (l), and z is from the slab's highest atom under the layer alone. Atoms count as bonded within 1.22 times the sum of their covalent radii plus 0.1 Å, and hollows of different stacking aren't told apart. Wavenumbers are with the slab held still, so by the reduced mass the stretch of a bond to one of its atoms is too low, by up to about half where that atom is much the lighter. The layer is held still too, so the stretch of a heavy atom's bond to one of its light atoms can be several times too low. The layer's copies are spectators, and whatever the equation names is added to them. Every structure has that same count, which stay whole on the slab but are arranged anew, and its energy is taken against the layer alone, as its own search arranged it, which needn't be the lowest way. What is added can squeeze the spectators into the rest of a small cell, which can cost more than on a wide face at this coverage. Only a metal atom that is added, bare or in a complex, may bond to spectators, and not if one of its ligands is their like. Any other bond to one counts as another species, and so as another step. Whether such a layer would form, or last at a process's temperature, isn't tested here. Each reactant and product is at its lowest found, in a cell of its own with the whole layer.", "the_layer_alone_in_rev-vdW-DF2": {"copies_by_their_bonds": {"N to 3 Mo": 5}}, "search": "The learned potential PET-MAD began 18 scans and 40 guesses with the bonds half made, tried tops in 64 further arrangements of the spectators, and refined the lowest. DFT tried 3 of its lowest paths, and a lower one may exist. Moves between sites, of the spectators too, are taken to be faster than the step.", "known_errors": ["Against 15 barriers of small molecules on Ru, Rh, Ir and NiAl, derived from measurements (three are those of functionals that match molecular beams, one of them RPBE), the mean absolute error was 0.41 eV (46% of the mean size) in rev-vdW-DF2, 0.50 (55%) in r²SCAN+rVV10, 0.35 (39%) in optB88-vdW and 0.16 (18%) in RPBE. On average rev-vdW-DF2 put the 7 from the gas 0.56 eV (77%) too low, the 5 splittings on the surface 0.29 eV (31%) too low and the 3 recombinations 0.28 eV (22%) too high. In rev-vdW-DF2, 29 differences between them of over 0.2 eV (0.87 on average) were 58% off, and 86% had the right sign. So rev-vdW-DF2 missed our pass mark (0.2 eV and 25%, with differences under 50% off and 85% right in sign). RPBE met it. Trends between faces are barely tested. No measured case had a halogen, a precursor or a large ligand, or was on Mo or a silicide.", "That check is of clean faces. Among spectators only two values were checked, water's binding among O on Ru and CO's barrier to burning among O on Rh (with 0.44 of a layer, against the measured 0.5), and the mean absolute error was 0.18 eV (20% of the mean size) in rev-vdW-DF2, 0.33 (37%) in r²SCAN+rVV10, 0.18 (21%) in optB88-vdW and 0.27 (30%) in RPBE. These are too few for a pass.", "A lower arrangement may exist. A fragment that is no step's reactant has seldom had such a start.", "Of 161 random states and tops on covered faces, a search twice as long from another seed found one lower by over 0.1 eV for 29 (18%), by 1.12 eV at most, and only a higher one for 25. It found one for 1 of the 2 that had none.", "In 14 random cases with no spin in the narrower cells, VASP's r²SCAN+rVV10 gave the saddles' heights over their two ends within 0.008 eV of this program's on average (1.0% of their mean size), and 0.04 eV at worst."], "outcome": "The top is a saddle that was converged on DFT's forces, with a negative curvature along its mode. DFT relaxations from its two sides gave the structures before and after it. Those could stop at 0.05 eV/Å, so either may be a shelf and no true minimum.", "top_above_the_reactants_eV": {"covered": {"rev-vdW-DF2": 0.4, "r²SCAN+rVV10": 0.37, "optB88-vdW": 0.54, "RPBE": 0.97, "range": "0.60 eV, 105% of their mean size (0.17 eV without RPBE)"}, "clean": {"rev-vdW-DF2": 0.5, "r²SCAN+rVV10": 0.52, "optB88-vdW": 0.58, "RPBE": 0.63}}, "top_above_the_free_molecule_eV": {"covered": {"rev-vdW-DF2": -0.11, "r²SCAN+rVV10": -0.27, "optB88-vdW": -0.08, "RPBE": 2.01, "range": "2.28 eV, 369% of their mean size (0.19 eV without RPBE)", "signs": "differ, but only by RPBE's"}, "clean": {"rev-vdW-DF2": -1.28, "r²SCAN+rVV10": -1.46, "optB88-vdW": -1.22, "RPBE": 0.02}}, "rise_of_the_top_from_the_clean_face_eV": {"rev-vdW-DF2": 1.18, "r²SCAN+rVV10": 1.19, "optB88-vdW": 1.14, "RPBE": 1.99, "range": "0.85 eV, 62% of their mean size (0.05 eV without RPBE)", "signs": "agree"}, "rates": {"about": "By transition-state theory, at kT/h over the highest in free energy of the top and the two sides, with no tunnelling, diffusion or count of equivalent paths. Where two fragments meet, a constant is per site, and is to be multiplied by both coverages. The adsorbate's atoms vibrate harmonically on a rigid slab, with imaginary modes and those under 50 cm⁻¹ raised to that, which understates the entropy of what is loosely bound. They leave out the layer's own vibrations and the entropy of its arrangements. The products apart have no energy here, so no rise to them is counted.", "°C": [200, 300, 400], "forward": {"rev-vdW-DF2_zero_point_change_to_the_top_eV": -0.13, "rev-vdW-DF2_prefactor_over_the_top_at_300_°C_per_s": "4.1e+11", "log10_rate_constant_per_s": {"rev-vdW-DF2": [8.8, 9.3, 9.6], "r²SCAN+rVV10": [9.0, 9.5, 9.8], "optB88-vdW": [7.3, 8.0, 8.6], "RPBE": [2.7, 4.2, 5.4], "range": [6.3, 5.3, 4.4], "range_without_RPBE": [1.7, 1.5, 1.2]}}, "from_the_gas": {"about": "Of an ideal gas that is trapped at every collision, and then either leaves or takes this step, on 15 sites a nm². It assumes a free way to where the path begins, which may be a ready hole in the layer, so the real chance may be orders of magnitude lower.", "collisions_per_site_and_s_at_10_Pa": [10000.0, 9500.0, 8700.0], "log10_chance_per_collision_if_the_way_in_is_free": {"rev-vdW-DF2": [-3.9, -4.1, -4.3], "r²SCAN+rVV10": [-2.2, -2.7, -3.1], "optB88-vdW": [-4.1, -4.3, -4.5], "RPBE": [-26.4, -22.7, -20.1], "range": [24.2, 20.0, 17.0], "range_without_RPBE": [1.9, 1.6, 1.4]}}}, "in_rev-vdW-DF2": {"apart": {"(CH3)2NNH2*": "N to 1 Mo", "H*": "H to 3 Mo"}, "along_the_path": {"before": {"eV_against_the_top_on_the_structures_mesh": -0.4, "parting_C6–H8_Å": 1.11, "bonded": "N to 1 Mo (×2)"}, "top": {"eV_against_the_top_on_the_structures_mesh": 0.0, "parting_C6–H8_Å": 1.41, "bonded": "N to 1 Mo (×2); C to 1 Mo; H to 1 Mo"}, "after": {"eV_against_the_top_on_the_structures_mesh": -0.92, "parting_C6–H8_Å": 2.46, "bonded": "N to 1 Mo (×2); C to 1 Mo; H to 3 Mo"}}, "at_the_top": {"bonds_to_the_slab_Å": {"N5–Mo(s)": [2.33], "C6–Mo(s)": [2.41], "H8–Mo(s)": [1.85], "N10–Mo(s)": [2.27]}, "own_bonds_Å": {"C1–N5": 1.48, "N5–C6": 1.47, "N5–N10": 1.46}, "bader_charge_e": -0.32, "bader_charges_e": {"C1": 0.28, "N5": -0.7, "C6": 0.08, "N10": -0.73}, "work_function_eV": {"the_layer_alone": 3.5, "with_it": 3.07}, "wavenumbers_cm-1": "1061i 119 154 182 201 253 300 341 449 473 500 578 691 734 793 933 1010 1045 1080 1116 1139 1200 1282 1370 1386 1407 1431 1517 1645 2841 2888 3001 3030 3049 3186 3313", "to_the_nearest_spectators_Å": ["H7–H(l) 1.86", "H11–H(l) 2.00", "H12–H(l) 2.41"], "structure_Å": "C1 0.00 0.00 3.28; H2 -1.00 -0.44 3.27; H3 0.52 -0.23 4.23; H4 -0.11 1.09 3.14; N5 0.75 -0.56 2.13; C6 0.92 -2.01 2.21; H7 -0.08 -2.45 2.26; H8 2.01 -2.23 1.35; H9 1.49 -2.31 3.12; N10 2.10 0.01 2.07; H11 1.99 1.03 2.22; H12 2.68 -0.38 2.83; Mo(s) -0.01 -0.15 -0.04; Mo(s) 0.97 -2.75 -0.08; Mo(s) 2.83 -0.22 -0.07; H(l) -0.18 -3.98 3.31; H(l) 1.26 2.67 3.09; H(l) 4.69 -1.70 2.88"}}, "notes": ["Some of the clean face's values are from a cell of another width.", "In RPBE the reactant lies above the free molecule at this structure, so barriers and rates from that state mean little there."], "doubts": ["The barrier to getting through the layer from the gas has no estimate here, and may be what limits this step."], "run_times": ["a search for a fragment's layers with the learned potential PET-MAD (226 atoms): 4,236 s on 16 vCPUs (AMD EPYC).", "anneals by molecular dynamics, and relaxations with a learned potential, and not DFT (170 atoms): 142 s on one shared H100.", "relaxations with a learned potential, and not DFT (170 atoms): 2 s on one shared H100.", "rev-vdW-DF2 relaxation of a slab in our DFT code, 4 runs (170 atoms): 277 to 563 s each on 16 vCPUs (AMD EPYC).", "a run of our DFT code that needed more memory, 2 runs (170 to 182 atoms): 297 to 299 s each on 16 vCPUs (AMD EPYC).", "rev-vdW-DF2 single point on a slab in our DFT code, with a search for lower electronic states, 2 runs (170 to 182 atoms): 262 to 303 s each on 32 vCPUs (AMD EPYC).", "a search for a fragment's poses with the learned potential PET-MAD (112 atoms): 461 s on 16 vCPUs (AMD EPYC).", "a search for a step's saddles with the learned potential PET-MAD, 2 runs (112 to 182 atoms): 1,133 to 2,863 s each on 16 vCPUs (Intel Xeon).", "a search for a fragment's poses among spectators with the learned potential PET-MAD (182 atoms): 798 s on 16 vCPUs (AMD EPYC).", "rev-vdW-DF2 search for a saddle and its ends in our DFT code, with the learned potential PET-MAD choosing the steps (182 atoms): 6,943 s on 16 vCPUs (Intel Xeon).", "r²SCAN+rVV10 single point on a slab in our DFT code, with a search for lower electronic states, 2 runs (170 to 182 atoms): 345 to 401 s each on 16 vCPUs (AMD EPYC).", "optB88-vdW single point on a slab in our DFT code, with a search for lower electronic states, 2 runs (170 to 182 atoms): 108 to 158 s each on 16 vCPUs (AMD EPYC).", "RPBE single point on a slab in our DFT code, with a search for lower electronic states, 2 runs (170 to 182 atoms): 95 to 247 s each on 16 vCPUs (AMD EPYC, Intel Xeon).", "rev-vdW-DF2 single point on a slab in our DFT code, with a search for lower electronic states (170 atoms): 82 s on 16 vCPUs (AMD EPYC).", "rev-vdW-DF2 force constants of an adsorbate by finite differences in our DFT code, 2 runs (182 atoms): 2,732 to 4,416 s each on 16 vCPUs (Intel Xeon)."]}